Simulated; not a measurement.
{"formula": "K4CeY3Te8", "space_group": "R-3m", "property": "electric field gradients and quadrupole couplings", "method": {"name": "r²SCAN+rVV10", "program": "dft", "known_error": "In our tests on 74 crystals, none a known magnet or with a U, 83 quadrupole couplings lay typically 10% from the measured ones, but small ones can be far off, and in four salts with nearly degenerate d orbitals Fe's Mössbauer splittings were mostly 1.6 to 3 times too large."}, "notes": ["The gradients are for atoms at rest. Vzz is the tensor's principal value of largest size. A coupling is the size of eQVzz/h, for the isotope's tabulated quadrupole moment Q (Stone, IAEA, INDC(NDS)-0833, 2021). A site's number counts its element's sites in the structure's order.", "Spin–orbit coupling is left out, which can move the gradients at and beside Ce and Te. In our tests it moved some heavy elements' by next to nothing, and Bi's in Bi₂Se₃ by over half.", "The gradients are those of the magnetic state, whose order, uneven filling of the orbitals or slight distortion can give a site a gradient or an asymmetry that the structure's symmetry forbids. Where it makes a site's atoms differ, the largest is given. An NQR line leaves out the hyperfine field of that order, which would split it.", "The remaining notes are on the crystal's structure and ground state.", "r²SCAN leaves the 4f electron of trivalent Ce at the Fermi level, which can make an insulator a metal. A partly filled 4f shell has several states in r²SCAN, and a calculation can end in one that is up to 0.1 eV per atom above the lowest.", "The ground state leaves out spin–orbit coupling, which may narrow its gap.", "r²SCAN+rVV10 can choose the wrong magnetic order, or give one to a crystal that really has none."], "caution": "Some of these results are doubtful; see the notes after them.", "values": {"sites": {"K1": {"Vzz_1e21_V_per_m2": -0.91, "asymmetry": 0.0, "Vzz_axis": "along c", "isotope": "39K", "quadrupole_coupling_size_MHz": 1.33, "highest_NQR_line_MHz": 0.663}, "K2": {"Vzz_1e21_V_per_m2": -0.78, "asymmetry": 0.04, "Vzz_axis": "along c", "isotope": "39K", "quadrupole_coupling_size_MHz": 1.14, "highest_NQR_line_MHz": 0.572}, "Ce": {"Vzz_1e21_V_per_m2": null}, "Y": {"Vzz_1e21_V_per_m2": 0.42, "asymmetry": 0.89}, "Te1": {"Vzz_1e21_V_per_m2": -1.32, "asymmetry": 0.0}, "Te2": {"Vzz_1e21_V_per_m2": -4.55, "asymmetry": 0.27}}}, "structure": {"cell": {"a": 9.019, "c": 24.293}, "sites": [["K", "3a", 0, 0, 0], ["K", "9e", 0.5, 0, 0], ["Ce", "3b", 0, 0, 0.5], ["Y", "9d", 0.5, 0, 0.5], ["Te", "6c", 0, 0, 0.237], ["Te", "18h", 0.1627, 0.8373, 0.0952]], "relaxed_in": "r²SCAN+rVV10", "starting_structure": "a calculated one from the Alexandria database"}, "ground_state": {"method": "r²SCAN+rVV10", "program": "dft", "energy_above_hull_meV_per_atom": 3, "magnetic_order": "ferromagnetic", "kind_of_order_is_decided_in_this_method": false}, "notes_on_the_results": {"notes": ["In 10²¹ V/m², Vzz comes out as +0.97 (asymmetry 0.00) at Ce. That isn't given as a value, since the f shell may be partly filled, and this calculation can't be relied on for which of its orbitals are filled.", "Where the asymmetry is near 1, Vzz's sign and axis say little.", "The remaining notes are on the crystal's structure and ground state.", "The magnetic order is undecided, since the lowest states are too close to rank with confidence. The spins lie 9.0 Å or more apart and hardly couple, so they would be paramagnetic at all but the lowest temperatures.", "Beside the open 4f shell of trivalent Ce, the gap in r²SCAN+rVV10 usually opens at the 4f levels, and one of this size was typically a third of HSE06's in our tests."]}, "run_times": {"this_property": ["r²SCAN+rVV10 single point with electric field gradients (16 atoms, 4×4×4 k-mesh, spin-polarised): 67 s on 16 vCPUs (Intel Xeon)."]}}